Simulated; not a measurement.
{"material": "β-Al₁.₂₅In₀.₂₅Ga₀.₅O₃/β-Al₁.₅Ga₀.₅O₃ on β-Al₁.₅Ga₀.₅O₃(−201)", "family": "junctions of β-Ga₂O₃'s alloys", "design": {"substrate": "beta-Al1.5Ga0.5O3", "face": "-201", "first": "beta-Al1.25In0.25Ga0.5O3", "second": "beta-Al1.5Ga0.5O3"}, "junction": "β-Al₁.₂₅In₀.₂₅Ga₀.₅O₃/β-Al₁.₅Ga₀.₅O₃ on β-Al₁.₅Ga₀.₅O₃(−201)", "structure": "β-gallia", "substrate": "β-Al₁.₅Ga₀.₅O₃", "face": "(−201)", "method": {"program": "dft", "version": "0.2.0 for most permittivities and relaxations of superlattices", "settings": "PAW at 520 eV. Each layer is relaxed in r²SCAN as a strained bulk crystal. Its band edges are those of a dielectric-dependent hybrid, which is PBE0 with its share of exact exchange set once to the inverse of the layer's electronic permittivity in r²SCAN. r²SCAN adds the shifts from a finer k-mesh and from spin–orbit coupling. The potentials at the atoms of an r²SCAN superlattice line up the two layers, whose middles are held while the interfaces relax, and the barriers are the mean of its two interfaces'."}, "check_against_measurements": {"summary": "The barrier for electrons was compared with 10 measured junctions of β-(Al,Ga)₂O₃ on β-Ga₂O₃ (Bhuiyan et al., 2020, 2021 and 2023; Wakabayashi et al., 2018), each a valence offset from photoemission plus measured gaps, with up to 52% Al, which was rounded to eighths. Its mean error was 0.07 eV in a value and 0.12 eV in a change between two junctions, but nine of the ten come from one laboratory and are uncertain by 0.15 to 0.2 eV, and four are on (100), which isn't offered here since its calculated value depends by up to 0.2 eV on where the alloy's cell is cut. The barrier for holes, on which the type of alignment rests, failed its check, and the face's effect, alloys with In or more Al, other substrates and the gaps are unchecked.", "properties": {"barrier for electrons": {"bar": "met", "least_change_taken_as_resolved": "0.2 eV"}}, "failed": {"barrier for holes": "an error in a change of 0.133 eV, against a bar of 0.06 and 0.125 for predicting no change"}}, "warnings": "An alloy is one small ordered cell, the interfaces are undoped, and the atoms don't vibrate. Whether a layer could be grown, or would relax its strain, separate or take another structure, is untested.", "definitions": "The barrier for electrons is the second layer's conduction edge less the first's, and that for holes is the first's valence edge less the second's. Of the four methods, the last is the result, and the only one that the check against measurements speaks of. The substrate only sets the lattice in the plane. Strain is positive under tension, against a lattice that in an alloy is interpolated linearly between calculated ones.", "barriers_from_the_first_layer_into_the_second_eV": {"r²SCAN": {"electrons": 0.513, "holes": 0.252}, "HSE06": {"electrons": 0.523, "holes": 0.271}, "dielectric-dependent hybrid": {"electrons": 0.59, "holes": 0.377}, "that hybrid with spin–orbit coupling": {"electrons": 0.589, "holes": 0.377}}, "calculated_alignment": "straddling (type I)", "layers": [{"material": "β-Al₁.₂₅In₀.₂₅Ga₀.₅O₃", "is_an_ordered_model_of_an_alloy": true, "strains_along_the_cell_vectors_in_the_plane_percent": [-2.22, -2.1], "principal_strains_in_the_plane_percent": [-2.22, -2.1], "strain_along_the_growth_percent": 1.76, "mean_bonds_A": {"In–O": 2.113, "Al–O": 1.93, "Al–O in tetrahedra": 1.773, "Ga–O in tetrahedra": 1.827}, "electronic_permittivity_r2scan": 3.3, "share_of_exact_exchange": 0.303, "orbitals_of_the_edges_r2scan": {"valence": {"O 2p": 0.977, "Al 3p": 0.012}, "conduction": {"O 2s": 0.276, "O 2p": 0.125, "In 5s": 0.178, "In 5p": 0.012, "Al 3s": 0.14, "Al 3p": 0.016, "Ga 4s": 0.249}}, "gap_eV": {"r²SCAN": 3.686, "HSE06": 4.79, "dielectric-dependent hybrid": 6.076, "that hybrid with spin–orbit coupling": 6.076}, "structure_before_relaxing_A": {"symbols": ["O", "O", "O", "O", "O", "O", "O", "O", "O", "O", "O", "O", "In", "Al", "Al", "Al", "Al", "Ga", "Al", "Ga"], "cell": [[14.325153, 0.0, 0.0], [0.0, 2.942, 0.0], [3.436816, 0.0, 4.695347]], "positions": [[3.224041, 0.0, 1.01889], [10.386617, 1.471, 1.01889], [12.717602, 0.0, 1.032976], [5.555026, 1.471, 1.032976], [8.016032, 0.0, 1.244267], [15.178609, 1.471, 1.244267], [9.745937, 0.0, 3.45108], [2.58336, 1.471, 3.45108], [5.044367, 0.0, 3.66237], [12.206943, 1.471, 3.66237], [14.537928, 0.0, 3.676456], [7.375352, 1.471, 3.676456], [4.891173, 0.0, 0.028172], [12.05375, 1.471, 0.028172], [12.870796, 0.0, 4.667175], [5.708219, 1.471, 4.667175], [14.359064, 0.0, 1.807708], [7.196487, 1.471, 1.807708], [3.402905, 0.0, 2.887638], [10.565482, 1.471, 2.887638]]}, "structure_after_relaxing_A": {"symbols": ["O", "O", "O", "O", "O", "O", "O", "O", "O", "O", "O", "O", "In", "Al", "Al", "Al", "Al", "Ga", "Al", "Ga"], "cell": [[14.325153, 0.0, 0.0], [0.0, 2.942, 0.0], [3.366456, 0.0, 4.715769]], "positions": [[3.015199, -0.0, 1.125625], [10.437249, 1.471, 0.89806], [12.701636, -0.0, 0.982979], [5.564876, 1.471, 1.316328], [8.122171, 0.0, 1.162038], [15.034517, 1.471, 1.30419], [9.829267, 0.0, 3.338256], [2.515708, 1.471, 3.462738], [4.813314, -0.0, 3.829189], [12.284311, 1.471, 3.656577], [14.521776, 0.0, 3.645366], [7.145423, 1.471, 3.68923], [4.907868, 0.0, 0.03654], [12.091538, 1.471, -0.062498], [12.899836, 0.0, 4.652185], [5.462641, 1.471, 4.779858], [14.258539, -0.0, 1.845373], [7.282262, 1.471, 1.851294], [3.304925, -0.0, 2.91277], [10.723037, 1.471, 2.731592]]}}, {"material": "β-Al₁.₅Ga₀.₅O₃", "is_an_ordered_model_of_an_alloy": true, "strains_along_the_cell_vectors_in_the_plane_percent": [0.0, 0.0], "principal_strains_in_the_plane_percent": [0.0, 0.0], "strain_along_the_growth_percent": -0.07, "mean_bonds_A": {"Al–O": 1.928, "Al–O in tetrahedra": 1.771, "Ga–O in tetrahedra": 1.837}, "electronic_permittivity_r2scan": 3.16, "share_of_exact_exchange": 0.317, "orbitals_of_the_edges_r2scan": {"valence": {"O 2p": 0.98, "Al 3p": 0.01}, "conduction": {"O 2s": 0.3, "O 2p": 0.085, "Al 3s": 0.257, "Al 3p": 0.016, "Ga 4s": 0.339}}, "gap_eV": {"r²SCAN": 4.451, "HSE06": 5.583, "dielectric-dependent hybrid": 7.043, "that hybrid with spin–orbit coupling": 7.043}, "structure_before_relaxing_A": {"symbols": ["O", "O", "O", "O", "O", "O", "O", "O", "O", "O", "O", "O", "Al", "Al", "Al", "Al", "Al", "Ga", "Al", "Ga"], "cell": [[14.325153, 0.0, 0.0], [0.0, 2.942, 0.0], [3.343891, 0.0, 4.57529]], "positions": [[3.203876, 0.0, 0.992838], [10.366453, 1.471, 0.992838], [12.697159, 0.0, 1.006564], [5.534582, 1.471, 1.006564], [7.991407, 0.0, 1.212452], [15.153984, 1.471, 1.212452], [9.677637, 0.0, 3.362838], [2.515061, 1.471, 3.362838], [4.971885, 0.0, 3.568726], [12.134462, 1.471, 3.568726], [14.465169, 0.0, 3.582452], [7.302592, 1.471, 3.582452], [4.890615, 0.0, 0.027452], [12.053192, 1.471, 0.027452], [12.778429, 0.0, 4.547839], [5.615852, 1.471, 4.547839], [14.323288, 0.0, 1.761487], [7.160711, 1.471, 1.761487], [3.345757, 0.0, 2.813804], [10.508333, 1.471, 2.813804]]}, "structure_after_relaxing_A": {"symbols": ["O", "O", "O", "O", "O", "O", "O", "O", "O", "O", "O", "O", "Al", "Al", "Al", "Al", "Al", "Ga", "Al", "Ga"], "cell": [[14.325153, 0.0, 0.0], [0.0, 2.942, 0.0], [3.348501, 0.0, 4.571958]], "positions": [[3.188317, -0.0, 1.02636], [10.414998, 1.471, 0.946101], [12.755932, 0.0, 0.943099], [5.495073, 1.471, 0.998273], [8.058493, 0.0, 1.163634], [15.134179, 1.471, 1.226789], [9.615161, -0.0, 3.408324], [2.539475, 1.471, 3.345169], [4.917722, -0.0, 3.628859], [12.178581, 1.471, 3.573685], [14.485337, 0.0, 3.545599], [7.258656, 1.471, 3.625858], [4.839813, -0.0, 0.031655], [12.090668, 1.471, -0.023283], [12.83384, 0.0, 4.540303], [5.582986, 1.471, 4.595241], [14.320779, -0.0, 1.751688], [7.15176, 1.471, 1.763089], [3.352875, 0.0, 2.82027], [10.521894, 1.471, 2.808869]]}}], "superlattice": {"thicknesses_A": {"β-Al₁.₂₅In₀.₂₅Ga₀.₅O₃": 14.1, "β-Al₁.₅Ga₀.₅O₃": 13.7}, "atoms_held": [1, 4, 7, 10, 13, 16, 19, 22, 25, 28, 31, 34, 37, 40, 43, 46, 49, 52, 55, 58, 61, 64, 67, 70, 73, 76, 79, 82, 85, 88, 91, 94, 97, 100, 103, 106, 109, 112, 115, 118], "structure_before_relaxing_A": {"symbols": ["O", "O", "O", "O", "O", "O", "O", "O", "O", "O", "O", "O", "O", "O", "O", "O", "O", "O", "O", "O", "O", "O", "O", "O", "O", "O", "O", "O", "O", "O", "O", "O", "O", "O", "O", "O", "In", "In", "In", "Al", "Al", "Al", "Al", "Al", "Al", "Al", "Al", "Al", "Al", "Al", "Al", "Ga", "Ga", "Ga", "Al", "Al", "Al", "Ga", "Ga", "Ga", "O", "O", "O", "O", "O", "O", "O", "O", "O", "O", "O", "O", "O", "O", "O", "O", "O", "O", "O", "O", "O", "O", "O", "O", "O", "O", "O", "O", "O", "O", "O", "O", "O", "O", "O", "O", "Al", "Al", "Al", "Al", "Al", "Al", "Al", "Al", "Al", "Al", "Al", "Al", "Al", "Al", "Al", "Ga", "Ga", "Ga", "Al", "Al", "Al", "Ga", "Ga", "Ga"], "cell": [[14.325153, 0.0, 0.0], [0.0, 2.942, 0.0], [5.819718, 0.0, 27.863181]], "positions": [[3.015199, 0.0, 1.125625], [6.381655, 0.0, 5.841394], [9.748111, 0.0, 10.557163], [10.437249, 1.471, 0.89806], [13.803705, 1.471, 5.613829], [2.845008, 1.471, 10.329598], [12.701636, 0.0, 0.982979], [1.742939, 0.0, 5.698748], [5.109395, 0.0, 10.414517], [5.564876, 1.471, 1.316328], [8.931332, 1.471, 6.032097], [12.297788, 1.471, 10.747866], [8.122171, 0.0, 1.162038], [11.488627, 0.0, 5.877807], [14.855083, 0.0, 10.593576], [0.709364, 1.471, 1.30419], [4.07582, 1.471, 6.019959], [7.442276, 1.471, 10.735728], [9.829267, 0.0, 3.338256], [13.195723, 0.0, 8.054025], [16.562179, 0.0, 12.769794], [2.515708, 1.471, 3.462738], [5.882164, 1.471, 8.178507], [9.24862, 1.471, 12.894276], [4.813314, 0.0, 3.829189], [8.17977, 0.0, 8.544958], [11.546226, 0.0, 13.260727], [12.284311, 1.471, 3.656577], [15.650767, 1.471, 8.372346], [4.69207, 1.471, 13.088115], [14.521776, 0.0, 3.645366], [3.563079, 0.0, 8.361135], [6.929535, 0.0, 13.076904], [7.145423, 1.471, 3.68923], [10.511879, 1.471, 8.404999], [13.878335, 1.471, 13.120768], [4.907868, 0.0, 0.03654], [8.274324, 0.0, 4.752309], [11.64078, 0.0, 9.468078], [17.911256, 1.471, 27.800683], [1.132841, 1.471, 4.653271], [4.499297, 1.471, 9.36904], [12.899836, 0.0, 4.652185], [16.266292, 0.0, 9.367954], [5.307595, 0.0, 14.083723], [5.462641, 1.471, 4.779858], [8.829097, 1.471, 9.495627], [12.195553, 1.471, 14.211396], [14.258539, 0.0, 1.845373], [3.299842, 0.0, 6.561142], [6.666298, 0.0, 11.276911], [7.282262, 1.471, 1.851294], [10.648718, 1.471, 6.567063], [14.015174, 1.471, 11.282832], [3.304925, 0.0, 2.91277], [6.671381, 0.0, 7.628539], [10.037837, 0.0, 12.344308], [10.723037, 1.471, 2.731592], [14.089493, 1.471, 7.447361], [3.130796, 1.471, 12.16313], [13.287685, 0.0, 15.173667], [16.636186, 0.0, 19.745625], [5.659534, 0.0, 24.317583], [6.189213, 1.471, 15.093408], [9.537714, 1.471, 19.665366], [12.886215, 1.471, 24.237324], [8.530147, 0.0, 15.090406], [11.878648, 0.0, 19.662364], [15.227149, 0.0, 24.234322], [15.594441, 1.471, 15.14558], [4.617789, 1.471, 19.717538], [7.96629, 1.471, 24.289496], [3.832708, 0.0, 15.310941], [7.181209, 0.0, 19.882899], [10.52971, 0.0, 24.454857], [10.908394, 1.471, 15.374096], [14.256895, 1.471, 19.946054], [17.605396, 1.471, 24.518012], [5.389376, 0.0, 17.555631], [8.737877, 0.0, 22.127589], [12.086378, 0.0, 26.699547], [12.638843, 1.471, 17.492476], [15.987344, 1.471, 22.064434], [19.335845, 1.471, 26.636392], [15.01709, 0.0, 17.776166], [18.365591, 0.0, 22.348124], [7.388939, 0.0, 26.920082], [7.952796, 1.471, 17.720992], [11.301297, 1.471, 22.29295], [14.649798, 1.471, 26.864908], [10.259552, 0.0, 17.692906], [13.608053, 0.0, 22.264864], [16.956554, 0.0, 26.836822], [17.358024, 1.471, 17.773165], [6.381372, 1.471, 22.345123], [9.729873, 1.471, 26.917081], [14.939181, 0.0, 14.178962], [3.962529, 0.0, 18.75092], [7.31103, 0.0, 23.322878], [7.864883, 1.471, 14.124024], [11.213384, 1.471, 18.695982], [14.561885, 1.471, 23.26794], [8.608055, 0.0, 18.68761], [11.956556, 0.0, 23.259568], [15.305057, 0.0, 27.831526], [15.682354, 1.471, 18.742548], [19.030855, 1.471, 23.314506], [2.234485, 1.471, 0.023283], [10.094994, 0.0, 15.898995], [13.443495, 0.0, 20.470953], [16.791996, 0.0, 25.042911], [17.251128, 1.471, 15.910396], [6.274476, 1.471, 20.482354], [9.622977, 1.471, 25.054312], [13.452243, 0.0, 16.967577], [16.800744, 0.0, 21.539535], [5.824092, 0.0, 26.111493], [6.296109, 1.471, 16.956176], [9.64461, 1.471, 21.528134], [12.993111, 1.471, 26.100092]]}, "structure_after_relaxing_A": {"symbols": ["O", "O", "O", "O", "O", "O", "O", "O", "O", "O", "O", "O", "O", "O", "O", "O", "O", "O", "O", "O", "O", "O", "O", "O", "O", "O", "O", "O", "O", "O", "O", "O", "O", "O", "O", "O", "In", "In", "In", "Al", "Al", "Al", "Al", "Al", "Al", "Al", "Al", "Al", "Al", "Al", "Al", "Ga", "Ga", "Ga", "Al", "Al", "Al", "Ga", "Ga", "Ga", "O", "O", "O", "O", "O", "O", "O", "O", "O", "O", "O", "O", "O", "O", "O", "O", "O", "O", "O", "O", "O", "O", "O", "O", "O", "O", "O", "O", "O", "O", "O", "O", "O", "O", "O", "O", "Al", "Al", "Al", "Al", "Al", "Al", "Al", "Al", "Al", "Al", "Al", "Al", "Al", "Al", "Al", "Ga", "Ga", "Ga", "Al", "Al", "Al", "Ga", "Ga", "Ga"], "cell": [[14.325153, 0.0, 0.0], [0.0, 2.942, 0.0], [5.819718, 0.0, 27.863181]], "positions": [[3.011639, -0.0, 1.15778], [6.381655, 0.0, 5.841394], [9.759131, 0.0, 10.554949], [10.469895, 1.471, 0.939496], [13.803705, 1.471, 5.613829], [2.832997, 1.471, 10.380163], [12.730598, -0.0, 1.005994], [1.742939, 0.0, 5.698748], [5.127004, 0.0, 10.396079], [5.553702, 1.471, 1.324686], [8.931332, 1.471, 6.032097], [12.331453, 1.471, 10.758888], [8.141241, -0.0, 1.204983], [11.488627, 0.0, 5.877807], [14.852507, 0.0, 10.583593], [0.71864, 1.471, 1.319421], [4.07582, 1.471, 6.019959], [7.453716, 1.471, 10.74509], [9.843845, -0.0, 3.366386], [13.195723, 0.0, 8.054025], [16.356751, -0.0, 12.87728], [2.51904, 1.471, 3.473149], [5.882164, 1.471, 8.178507], [9.253066, 1.471, 12.888689], [4.822516, -0.0, 3.838226], [8.17977, 0.0, 8.544958], [11.614621, 0.0, 13.193914], [12.304759, 1.471, 3.662532], [15.650767, 1.471, 8.372346], [4.580793, 1.471, 13.089299], [14.531873, -0.0, 3.656791], [3.563079, 0.0, 8.361135], [6.873974, -0.0, 13.076307], [7.144128, 1.471, 3.695484], [10.511879, 1.471, 8.404999], [14.034475, 1.471, 13.172173], [4.878682, -0.0, 0.049551], [8.274324, 0.0, 4.752309], [11.65374, -0.0, 9.482509], [17.94047, 1.471, 27.844384], [1.132841, 1.471, 4.653271], [4.503475, 1.471, 9.395566], [12.905967, -0.0, 4.6675], [16.266292, 0.0, 9.367954], [5.238722, -0.0, 14.069331], [5.469897, 1.471, 4.793793], [8.829097, 1.471, 9.495627], [12.303851, 1.471, 14.123544], [14.276114, -0.0, 1.87103], [3.299842, 0.0, 6.561142], [6.664707, 0.0, 11.269192], [7.270675, 1.471, 1.859742], [10.648718, 1.471, 6.567063], [14.048741, 1.471, 11.316679], [3.313964, -0.0, 2.940259], [6.671381, 0.0, 7.628539], [10.050669, 0.0, 12.341513], [10.732239, 1.471, 2.770621], [14.089493, 1.471, 7.447361], [2.95188, 1.471, 12.258624], [13.290544, 0.0, 15.138806], [16.636186, 0.0, 19.745625], [5.649438, -0.0, 24.318464], [6.164101, 1.471, 15.059881], [9.537714, 1.471, 19.665366], [12.900729, 1.471, 24.189914], [8.505218, 0.0, 15.065646], [11.878648, 0.0, 19.662364], [15.212373, -0.0, 24.249491], [15.616984, 1.471, 15.103059], [4.617789, 1.471, 19.717538], [7.941506, 1.471, 24.274755], [3.828448, 0.0, 15.2809], [7.181209, 0.0, 19.882899], [10.540082, -0.0, 24.474707], [10.897713, 1.471, 15.366807], [14.256895, 1.471, 19.946054], [17.595137, 1.471, 24.51071], [5.384457, 0.0, 17.542369], [8.737877, 0.0, 22.127589], [12.312643, 0.0, 26.607061], [12.636513, 1.471, 17.482266], [15.987344, 1.471, 22.064434], [19.321734, 1.471, 26.637772], [15.007393, 0.0, 17.763086], [18.365591, 0.0, 22.348124], [7.300636, -0.0, 26.998634], [7.93894, 1.471, 17.714878], [11.301297, 1.471, 22.29295], [14.77523, 1.471, 26.870146], [10.250942, 0.0, 17.684693], [13.608053, 0.0, 22.264864], [17.013354, 0.0, 26.841096], [17.354638, 1.471, 17.76411], [6.381372, 1.471, 22.345123], [9.549339, 1.471, 26.860673], [14.952764, 0.0, 14.144889], [3.962529, 0.0, 18.75092], [7.296302, 0.0, 23.308697], [7.839316, 1.471, 14.083814], [11.213384, 1.471, 18.695982], [14.560998, 1.471, 23.239562], [8.603654, 0.0, 18.673493], [11.956556, 0.0, 23.259568], [15.382509, 0.0, 27.855484], [15.674912, 1.471, 18.725879], [19.030855, 1.471, 23.314506], [2.114033, 1.471, 0.107887], [10.076761, 0.0, 15.877074], [13.443495, 0.0, 20.470953], [16.792152, -0.0, 25.053383], [17.259623, 1.471, 15.8942], [6.274476, 1.471, 20.482354], [9.594795, 1.471, 25.013991], [13.441293, 0.0, 16.9365], [16.800744, 0.0, 21.539535], [5.799048, -0.0, 26.114358], [6.288315, 1.471, 16.924658], [9.64461, 1.471, 21.528134], [13.187235, 1.471, 26.009851]]}}, "run_times": ["r²SCAN relaxation of a strained layer in the DFT code, 2 runs (20 atoms): 25 to 38 s each on 16 vCPUs (AMD EPYC, Intel Xeon).", "r²SCAN bands and permittivity of a strained layer in the DFT code, 2 runs (20 atoms): 67 to 74 s each on 16 vCPUs (AMD EPYC, Intel Xeon).", "r²SCAN, HSE06, dielectric-dependent hybrid and spin–orbit levels of a strained layer in the DFT code, 2 runs (20 atoms): 38 to 84 s each on 16 vCPUs (AMD EPYC).", "r²SCAN relaxation of the superlattice (120 atoms): 77 s on 16 vCPUs (AMD EPYC)."]}